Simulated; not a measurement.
{"formula": "NaNdCu2F8", "space_group": "I422", "property": "effective masses", "method": {"name": "r²SCAN without spin–orbit coupling or phonons, as the bare bands' conductivity masses, averaged over each edge's carriers at 300 K", "program": "Our DFT code and BoltzTraP2 26.3.1"}, "notes": ["A carrier's mass is the harmonic mean over directions.", "The distance to the next band is the least at one k-point, among the states within 0.1 eV of the edge.", "Real 4f levels, which are left out, can lie within the gap, and then take the place of a band edge.", "The moments are held in their order, which a real crystal may have lost at 300 K. Another order, even of nearly the same energy, can halve or double a heavy mass.", "Values are capped at 50 mₑ. A heavier mass is only rough, and the interpolation's noise can make it far too light.", "The remaining notes are on the crystal's structure and ground state.", "Nd is calculated as trivalent, with its 4f electrons held in the core, so their moment and levels are left out. Its PAW file is pslibrary's, regenerated with an added f projector that was set by agreement with VASP.", "r²SCAN can choose the wrong magnetic order, or give one to a crystal that really has none."], "caution": "Some of these results are doubtful; see the notes after them.", "structure": {"cell": {"a": 5.451, "c": 10.431}, "sites": [["Na", "2a", 0, 0, 0], ["Nd", "2b", 0, 0, 0.5], ["Cu", "4d", 0, 0.5, 0.25], ["F", "16k", 0.1723, 0.3199, 0.6239]], "relaxed_in": "r²SCAN", "starting_structure": "a calculated one, made by putting other elements into a structure from the Materials Project or the Crystallography Open Database and relaxing it with the learned potential PET-OMat"}, "values": {"electron_mass_mₑ": "over 50", "electron_masses_by_direction_mₑ": {"in the ab plane": "over 50", "along c": "over 50"}, "electron_density_of_states_mass_mₑ": 31, "effective_density_of_conduction_states_at_300_K_per_cm3": 4.3e+21, "distance_to_the_next_conduction_band_of_its_spin_eV": 0.0, "hole_mass_mₑ": 40, "hole_masses_by_direction_mₑ": {"in the ab plane": 27, "along c": "over 50"}, "hole_density_of_states_mass_mₑ": 17, "effective_density_of_valence_states_at_300_K_per_cm3": 1.8e+21, "distance_to_the_next_valence_band_of_its_spin_eV": 0.0}, "ground_state": {"method": "r²SCAN", "program": "our DFT code", "energy_above_hull_meV_per_atom": 4, "magnetic_order_without_4f_moments": "antiferromagnetic"}, "notes_on_the_results": {"notes": ["Electrons: 70 mₑ in the ab plane and 170 along c, with a harmonic mean of 87. Their density-of-states mass, with all bands and valleys, is 30.7 mₑ. Two bands of one spin meet at the edge, to within 5 meV.", "Holes: 26.6 mₑ in the ab plane and 2900 along c, with a harmonic mean of 39.7. Their density-of-states mass, with all bands and valleys, is 17.4 mₑ. At the edge's own wavevector, the next band of its spin lies 0.10 eV lower. Among the states within 0.1 eV of the edge, that vertical distance falls to zero.", "The gap of these bands, 2.37 eV, is well under HSE06's, 5.58, but HSE06 can overstate the gaps of such compounds, so either may be the nearer.", "The magnetic cell is twice as large as the crystal's primitive cell. That folds the bands, so the next band can be the same one, brought from another wavevector.", "The remaining notes are on the crystal's structure and ground state.", "Without a U, the gap in r²SCAN of a compound with moments on an open d shell can be several times too narrow."], "on_the_method": {"known_error": "We have no test on magnets or on bands as narrow as its electrons' and holes', whose masses depend strongly on the functional, and whose real carriers often hop as small polarons."}}, "run_times": {"this_property": ["Our DFT code, r²SCAN single point with band energies, 5 runs (24 atoms, 128 k-points, spin-polarised): from 9 s (bands at 1 k-point) to 3.8 min (bands at 320 k-points) on 16 vCPUs, summing to 7.6 min.", "BoltzTraP2, band interpolation and Boltzmann transport (24 atoms, 20 bands, 34 irreducible k-points): 6 s on 4 vCPUs (AMD EPYC).", "Together these used 2.0 vCPU-hours."]}}